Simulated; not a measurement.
{"formula": "YNiGaAl3", "space_group": "Cmcm", "property": "electric field gradients and quadrupole couplings", "method": {"name": "r²SCAN", "program": "our DFT code", "known_error": "In our tests on 74 crystals, 83 quadrupole couplings of various elements lay typically 10% from the measured ones, and within 25% four times in five, though small ones can be far off."}, "notes": ["The gradients are for atoms at rest. Vzz is the tensor's principal value of largest size. A coupling is the size of eQVzz/h, for the isotope's tabulated quadrupole moment Q (Stone, IAEA, INDC(NDS)-0833, 2021). A site's number counts its element's sites in the structure's order.", "The gradient at Ni is less sure than the known error says. In our repeats of gradients over 0.3 × 10²¹ V/m² that passed our other checks, our DFT code's and VASP's sizes differed by over a quarter at 17 of 48 sites of Ni and 12 of 44 of Ir, against 4% of all others."], "caution": "Some of these results are doubtful; see the notes after them.", "structure": {"cell": {"a": 4.041, "b": 15.302, "c": 6.587}, "sites": [["Y", "4c", 0, 0.3829, 0.25], ["Ni", "4c", 0, 0.7251, 0.25], ["Ga", "4c", 0, 0.5739, 0.25], ["Al", "4a", 0, 0, 0], ["Al", "8f", 0, 0.1898, 0.0528]], "relaxed_in": "r²SCAN", "starting_structure": "a calculated one from the Open Quantum Materials Database"}, "values": {"sites": {"Y": {"Vzz_1e21_V_per_m2": 6.26, "asymmetry": 0.06}, "Ni": {"Vzz_1e21_V_per_m2": 2.17, "asymmetry": 0.47, "isotope": "61Ni", "quadrupole_coupling_size_MHz": 8.5, "highest_NQR_line_MHz": 4.4}, "Ga": {"Vzz_1e21_V_per_m2": -10.6, "asymmetry": 0.07, "isotope": "69Ga", "quadrupole_coupling_size_MHz": 44.0, "highest_NQR_line_MHz": 22.0}, "Al1": {"Vzz_1e21_V_per_m2": -2.29, "asymmetry": 0.57, "Vzz_axis": "at 82° to its shortest bond (to Ga)", "isotope": "27Al", "quadrupole_coupling_size_MHz": 8.12, "highest_NQR_line_MHz": 2.31}, "Al2": {"Vzz_1e21_V_per_m2": 2.11, "asymmetry": 0.83, "Vzz_axis": "at 52° to its shortest bond (to Ni)", "isotope": "27Al", "quadrupole_coupling_size_MHz": 7.47, "highest_NQR_line_MHz": 2.03}}}, "ground_state": {"method": "r²SCAN", "program": "our DFT code", "energy_above_hull_meV_per_atom": 42, "magnetic_order": "none"}, "notes_on_the_results": {"notes": ["By Löwdin's projections, Al1's p orbital along the axis of Vzz holds 0.80 electrons, and the two across it 0.64 each on average; Al2's p orbital along the axis of Vzz holds 0.70 electrons, and the two across it 0.80 each on average. These counts move charge from anions to cations, so they compare only between sites with like neighbours, and to about 0.03 electron. In our tests an imbalance of under 0.2 electron followed the gradient poorly.", "At Y, Ni and Ga, a coarser mesh of k-points may change the gradient by up to a quarter, or by 0.04 × 10²¹ V/m² where it is small.", "Where the asymmetry is near 1, Vzz's sign and axis say little."]}, "run_times": {"this_property": ["Our DFT code, r²SCAN single point with electric field gradients, 2 runs (12 atoms): 9 s (480 k-points) and 12 s (1,080 k-points) on 16 vCPUs (AMD EPYC).", "Our DFT code, r²SCAN single point (12 atoms, 480 k-points): 13 s on 16 vCPUs (AMD EPYC).", "Together these used 9.1 vCPU-minutes."]}}